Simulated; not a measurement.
{"formula": "Li2O", "space_group": "Fm-3m", "property": "point defect", "of": {"defect": "S on O's site"}, "method": {"name": "HSE06 supercell at one k-point, with the atoms held where r²SCAN left them after a search in PBEsol, and corrected for its size", "program": "VASP 6.6.1, with our DFT code for the band gap and the permittivities, and pydefect 0.10.1 for the correction", "known_error": "This sort of defect wasn't checked systematically, but donors' levels deeper than 0.1 eV were 0.3 eV from measured ones on average, and anion vacancies' 0.5 eV; it binds localised holes less deeply than our study in r²SCAN, by up to 2 eV in the widest gaps."}, "notes": ["An electron that might trap itself beside it wasn't sought.", "The remaining notes are on the crystal's structure and ground state.", "The gap in r²SCAN is typically 20 to 30% too narrow, by our tests."], "caution": "Some of these results are doubtful; see the notes after them.", "structure": {"cell": {"a": 4.573}, "sites": [["Li", "8c", 0.25, 0.25, 0.25], ["O", "4a", 0, 0, 0]], "relaxed_in": "r²SCAN", "starting_structure": "a measured one from the Crystallography Open Database"}, "values": {"stable_charges": null, "transition_levels": null}, "ground_state": {"method": "r²SCAN", "program": "our DFT code", "energy_above_hull_meV_per_atom": 0, "magnetic_order": "none"}, "notes_on_the_results": {"notes": ["Charges from +4 to −2 were calculated, in a supercell of 81 atoms whose images lie 9.7 Å apart. There, at one mean-value k-point, away from Γ, VASP relaxed 21 defect structures with PBEsol, and then, with r²SCAN, the best at each charge that the defect held. A relaxation stops, often at its first step in the second functional, once it is predicted to gain under 4 meV more in the first or 8 meV in the second, and that gain is counted. One that runs out of steps may have up to 50 meV left. The size correction (after Kumagai and Oba) uses a static permittivity of 7.0.", "VASP then ran HSE06 on three of the defect's structures and on the perfect cell, with the atoms held. Those are the states that were stable in r²SCAN or might become so, and the hybrid hasn't tested any other charge. The valence-band top is the perfect cell's highest level, moved by r²SCAN's step from its k-point to the true top, and the gap of 6.7 eV is HSE06's by our DFT code.", "Its levels in HSE06 aren't settled, since the study in r²SCAN, with self-interaction taken out, traps a hole on it, and the hybrid binds it less than that study does, and by under 0.6 eV if at all, on a structure from that study.", "Counting from the valence-band top, the study from r²SCAN's energies, in the same gap, has (+1/0) at 1.12 eV. That study's energy at a charge of +1 isn't plain r²SCAN's, whose self-interaction tends to spread a carrier. The trapped hole's energy is taken from its orbital, as calculated in the same structure without that carrier.", "These further numbers aren't settled. By HSE06's own states, at +1 and 0, (+1/0) lies 0.50 eV above the valence-band top."]}, "run_times": {"this_property": ["Our DFT code, r²SCAN single point (3 atoms, 7×7×7 k-mesh): 1 s on 4 vCPUs (AMD EPYC).", "Our DFT code, HSE06 single point with band energies (3 atoms, 6×6×6 k-mesh, bands at 1 k-point): 3 s on 16 vCPUs (Intel Xeon).", "Our DFT code, r²SCAN single point with band energies (3 atoms, 9×9×9 k-mesh, bands at 4 k-points): 1 s on 4 vCPUs (AMD EPYC).", "Our DFT code, r²SCAN DFPT Γ-point phonons, permittivity and Born charges with their ground state (3 atoms, 7×7×7 k-mesh): 3 s on 4 vCPUs (AMD EPYC).", "pydefect, finite-size charge corrections, 31 runs: 2 to 4 s each on 4 vCPUs, summing to 68 s.", "Its runs, timed or not, include those on the perfect crystal, and the semilocal search for the defect's structures."]}}